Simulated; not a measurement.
{"formula": "Mn2FeO4", "space_group": "C2/c", "property": "Bader charges", "method": {"name": "r²SCAN+U (U = 1.7 eV on Mn and 2.5 eV on Fe), with Bader's analysis of the density", "program": "our DFT code", "known_error": "In our tests on over 100 crystals, our DFT code's and VASP's mean charges of an element differed by 0.01 e in the median, and by about 0.3 e at most, in perchlorates, where our DFT code's match a calculation with all the electrons."}, "notes": ["Sites are numbered by element in the order of the structure's list, and are given only where an element's atoms differ by 0.05 e or more.", "A Bader charge is not an oxidation state: in a salt it's usually smaller, and in an alloy it also counts how the atoms share the space.", "Our own script averages the atoms' charges, and gives any maximum of the density on a bond between two like atoms of a non-metal or metalloid to those atoms.", "The remaining notes are on the crystal's structure and ground state.", "In our tests on oxides, the gap in r²SCAN with a U missed measured ones by 0.5 eV on average, and was about as often too wide as too narrow.", "r²SCAN+U can choose the wrong magnetic order, or give one to a crystal that really has none.", "With a U, an order of the d orbitals can distort a crystal far more than it really does."], "values": {"mean_charges_e": {"Mn": 1.67, "Fe": 1.88, "O": -1.31}, "charges_of_unlike_sites_e": {"Mn1": 1.81, "Mn2": 1.53}, "mean_basin_volumes_Å3": {"Mn": 9.9, "Fe": 7.7, "O": 12.7}}, "structure": {"cell": {"a": 8.391, "b": 8.356, "c": 6.07, "beta": 132.62}, "sites": [["Mn", "4c", 0.25, 0.25, 0], ["Mn", "4e", 0, 0.3821, 0.25], ["Fe", "4a", 0, 0, 0], ["O", "8f", 0.0192, 0.2384, 0.0004], ["O", "8f", 0.2251, 0.0161, 0.9638]], "relaxed_in": "r²SCAN+U (U = 1.7 eV on Mn and 2.5 eV on Fe)", "starting_structure": "a calculated one from the Materials Project"}, "ground_state": {"method": "r²SCAN+U", "program": "our DFT code", "energy_above_hull_meV_per_atom": 8, "magnetic_order": "ferrimagnetic", "kind_of_order_is_decided_in_this_method": false}, "notes_on_the_results": {"notes": ["The remaining notes are on the crystal's structure and ground state.", "Another order lies too close to the ground state for the kind of order to be decided.", "The search for its ground state included starts in which octahedra of Mn had been given a Jahn–Teller distortion, and the lowest state came from those. Other distortions weren't searched for, so the crystal may be unstable against one.", "Its competing phases had fewer starts in their searches, so one with Mn may have a lower state too, which would raise the energy above the hull."]}, "run_times": {"this_property": ["Our DFT code, r²SCAN+U single point with Bader charges (14 atoms, 245 k-points, spin-polarised): 53 s on 16 vCPUs (Intel Xeon)."]}}